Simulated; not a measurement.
{"formula": "Ba2Cu3F10", "space_group": "C2/m", "property": "magnetic ground state among collinear orders", "method": {"name": "r²SCAN+U (U = 3 eV on Cu)", "program": "dft", "known_error": "It can choose the wrong order, or give one to a crystal that really has none, and on three antiferromagnets of divalent Cu in our tests, r²SCAN with a U made the strongest coupling 1.3 to 1.9 times the measured one. Its competing phases and elements may have used any of our builds. Put on one zero, their energies agreed within 0.13 meV per atom in nine of ten, but about one magnetic run in fifty ended in another state."}, "notes": ["The moments are spins alone, and a site's is that within a sphere whose radius is about 0.4 of its atom's shortest bond.", "A label such as Cu1 counts that element's sites, in the structure's order.", "In our tests on five chlorides and bromides, the gap in r²SCAN with a U was up to 1.5 eV too narrow. We have tested no fluoride, whose gap may be several eV too narrow."], "caution": "Some of these results are doubtful; see the notes after them.", "structure": {"cell": {"a": 18.376, "b": 6.197, "c": 7.703, "beta": 113.14}, "sites": [["Ba", "4i", 0.1138, 0, 0.7123], ["Ba", "4i", 0.2131, 0, 0.3094], ["Cu", "4g", 0, 0.2395, 0], ["Cu", "4i", 0.3261, 0, 0.9899], ["Cu", "4i", 0.4234, 0, 0.5396], ["F", "4e", 0.25, 0.25, 0], ["F", "4h", 0, 0.2709, 0.5], ["F", "4i", 0.0264, 0, 0.2008], ["F", "4i", 0.2724, 0, 0.731], ["F", "4i", 0.3696, 0, 0.2595], ["F", "4i", 0.4719, 0, 0.8056], ["F", "8j", 0.1052, 0.2351, 0.0134], ["F", "8j", 0.1566, 0.26, 0.4894]], "relaxed_in": "r²SCAN+U (U = 3 eV on Cu)", "starting_structure": "a calculated one from the Alexandria database"}, "values": {"magnetic_order": "antiferromagnetic", "kind_of_order_is_decided_in_this_method": true, "net_moment_μB_per_formula_unit": 0.0, "site_moments_μB": {"Cu1": [0.81, -0.81], "Cu2": [0.78, -0.78], "Cu3": [0.82, -0.82], "F3": [0.04, -0.04], "F4": [0.06, -0.06], "F7": [0.03, -0.03]}, "list_of_orders": [{"order": "the ground state's order (spins opposed in none of the Cu1–Cu1 pairs at 2.97 Å, all of the Cu3–Cu3 pairs at 3.11 Å, none of the Cu1–Cu1 pairs at 3.23 Å, all of the Cu1–Cu2 pairs at 3.55 Å, all of the Cu1–Cu3 pairs at 3.64 Å, all of the Cu2–Cu3 pairs at 3.90 Å and all of the Cu2–Cu2 pairs at 4.22 Å)", "energy_meV_per_magnetic_atom": -15.7}, {"order": "spins opposed in all of the Cu1–Cu1 pairs at 2.97 Å, all of the Cu3–Cu3 pairs at 3.11 Å, none of the Cu1–Cu1 pairs at 3.23 Å, all of the Cu1–Cu2 pairs at 3.55 Å, all of the Cu1–Cu3 pairs at 3.64 Å, all of the Cu2–Cu3 pairs at 3.90 Å and half of the Cu2–Cu2 pairs at 4.22 Å", "energy_meV_per_magnetic_atom": -15.4}, {"order": "spins opposed in none of the Cu1–Cu1 pairs at 2.97 Å, all of the Cu3–Cu3 pairs at 3.11 Å, none of the Cu1–Cu1 pairs at 3.23 Å, all of the Cu1–Cu2 pairs at 3.55 Å, all of the Cu1–Cu3 pairs at 3.64 Å, all of the Cu2–Cu3 pairs at 3.90 Å and none of the Cu2–Cu2 pairs at 4.22 Å", "energy_meV_per_magnetic_atom": -15.3}, {"order": "parallel spins", "energy_meV_per_magnetic_atom": 0}]}, "ground_state": {"method": "r²SCAN+U", "program": "dft", "energy_above_hull_meV_per_atom": 21}, "notes_on_the_results": {"notes": ["By their coarse meshes of k-points, the list's energies can be several meV off.", "Spins are parallel out to 2.97 Å, and opposed in all of the Cu3–Cu3 pairs at 3.11 Å and in none of the Cu1–Cu1 pairs at 3.23 Å. The pairs that F bridges at over 140° are Cu–F–Cu at 3.90 Å (175°) and 4.22 Å (180°), all opposed.", "This is the lowest state found from 45 collinear starts. The list's distances and energies, per Cu, are from rougher runs with fewer k-points, on the structure relaxed from parallel spins. With the full k-points, and relaxed only where that promised a gain, this state lies 15.7 meV per Cu below parallel spins. Relaxing this order promised next to no gain, so its structure is the one to which the parallel start relaxed. The list leaves out further states, from −14.6 up.", "The electrons with a U may settle in several states, and this is the lowest that a search found in this cell."]}}